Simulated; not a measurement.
{"formula": "Cs3TcF7", "space_group": "P4/mbm", "property": "relaxed structure and formation energy", "method": {"name": "r²SCAN", "program": "dft", "known_error": "On oxides and halides in our tests, it missed measured formation enthalpies by 0.07 eV per atom and volumes by 1% on average. Its competing phases and elements may have used any of our builds. Put on one zero, their energies agreed within 0.13 meV per atom in nine of ten, but about one magnetic run in fifty ended in another state."}, "notes": ["A learned potential took the relaxation's first steps, and DFT finished it. No distortion of lower symmetry was looked for, except any that an order of spins or orbitals brings, so the crystal may be unstable against one.", "The hull is built from a list of measured and predicted phases of these elements, in the same method. Most of those were relaxed by a learned potential and then loosely by DFT, which in a few left the potential's cell as it was.", "In our tests the cohesive energies of 22 transition metals missed by 0.4 eV per atom on average, and a compound carries its elements' errors in proportion.", "The density takes Tc's mass number as 98.", "A label such as Cs1 counts that element's sites, in the structure's order.", "The formation energy is relative to bcc Cs, hcp Tc and F₂ molecules.", "Our list of phases has no other structure of this formula, so none was compared.", "Technetium has no stable isotope, so this crystal is radioactive.", "r²SCAN can choose the wrong magnetic order, or give one to a crystal that really has none."], "caution": "Some of these results are doubtful; see the notes after them.", "structure": {"cell": {"a": 8.466, "c": 6.357}, "sites": [["Cs", "2a", 0, 0, 0], ["Cs", "4h", 0.1901, 0.6901, 0.5], ["Tc", "2d", 0, 0.5, 0], ["F", "2b", 0, 0, 0.5], ["F", "4g", 0.1621, 0.6621, 0], ["F", "8k", 0.3873, 0.8873, 0.2196]], "relaxed_in": "r²SCAN", "before_relaxation": {"source": "a calculated one from the Alexandria database", "space_group": "P4/mbm", "cell": {"a": 8.674, "c": 6.422}, "sites": [["Cs", "2a", 0, 0, 0], ["Cs", "4h", 0.1927, 0.6927, 0.5], ["Tc", "2d", 0, 0.5, 0], ["F", "2b", 0, 0, 0.5], ["F", "4g", 0.1607, 0.6607, 0], ["F", "8k", 0.3888, 0.8888, 0.2212]]}}, "values": {"formation_energy_eV_per_atom": -2.88, "energy_above_hull_meV_per_atom": 0, "cohesive_energy_eV_per_atom": 4.19, "band_gap_eV": 2.86, "gap_is_direct": false, "least_direct_gap_eV": 3.52, "density_g_per_cm3": 4.59, "volume_Å3_per_atom": 20.71, "magnetic_order": "ferromagnetic", "kind_of_order_is_decided_in_this_method": false, "net_moment_μB_per_formula_unit": 3.0, "dimensions_of_bonding": 3, "is_polar": false, "nearest_neighbours_Å": {"Tc–F": 1.94, "Cs–F": 2.96}, "neighbours": {"Cs1": "14 F (4 at 3.17, 2 at 3.18 and 8 at 3.69 Å)", "Cs2": "10 F at 2.96 to 3.20 Å", "Tc": "6 F at 1.94 Å [TcF₆ octahedron]", "F1": "6 Cs (4 at 3.08 and 2 at 3.18 Å)", "F2": "1 Tc at 1.94 Å and 4 Cs (2 at 3.17 and 2 at 3.20 Å)", "F3": "1 Tc at 1.94 Å and 5 Cs (1 at 2.96, 2 at 3.19 and 2 at 3.69 Å)"}, "shortest_distances_of_other_pairs_Å": {"Cs–Tc": 3.91}, "lowest_mixture_of_other_formulas": [{"formula": "Cs2TcF6", "space_group": "P-3m1", "share_of_atoms": 0.818, "formation_energy_eV_per_atom": -2.886, "structure_is_from": "the Materials Project"}, {"formula": "CsF", "space_group": "Fm-3m", "share_of_atoms": 0.182, "formation_energy_eV_per_atom": -2.856, "structure_is_from": "the Materials Project"}], "energy_above_that_mixture_meV_per_atom": 0}, "notes_on_the_results": {"notes": ["Another state ties with parallel spins, which are shown by convention.", "The lowest orders that were compared lie within 1 meV per magnetic atom of each other, so in this method the crystal would order only below about 10 K, if at all, unless other pairs of spins couple more strongly.", "The relaxed crystal is itself among the listed phases, one built by analogy.", "The magnetic order is undecided, since the lowest states are too close to rank with confidence.", "The gap depends on the order: in r²SCAN and on the same k-points, another state, with opposed spins and no net moment, has a gap that is 0.07 eV wider.", "The band gap runs from the top of the valence bands at Z in the majority spin to the bottom of the conduction bands at Γ in the other. The least direct gap within one spin lies at Γ.", "Without a U, the gap in r²SCAN of a compound with moments on an open d shell can be several times too narrow."]}, "run_times": {"relaxation_and_ground_state": ["The learned potential PET-MAD, first guess at the structure, which DFT may not use (22 atoms): 10 s on 4 vCPUs (AMD EPYC).", "r²SCAN single point, 6 runs (22 atoms): from 6 s (24 k-points, light settings) to 26 s (24 k-points, spin-polarised) on 4 vCPUs, summing to 84 s.", "r²SCAN single point, 7 runs (spin-polarised): from 14 s (44 atoms, 16 k-points, light settings) to 30 s (44 atoms, 75 k-points) on 16 vCPUs (Intel Xeon), summing to 2.1 min.", "r²SCAN relaxation (22 atoms, 24 k-points, spin-polarised, 5 steps): 14 s on 16 vCPUs (Intel Xeon).", "r²SCAN single point with band energies, 2 runs (22 atoms, 150 k-points, spin-polarised): 33 s (bands at 20 k-points) and 81 s (bands at 58 k-points) on 16 vCPUs (Intel Xeon).", "Together these used 74 vCPU-minutes."]}}